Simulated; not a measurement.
{"formula": "C4H14CuK2N6O8", "space_group": "P2_1/c", "property": "refractive index and optical absorption", "method": {"name": "r²SCAN+rVV10 by independent particles, moved to HSE06's gap, without excitons, local fields, phonons or spin–orbit coupling", "program": "dft", "known_error": "We have no test on magnets, and in our tests on 54 other crystals with direct gaps over 1.2 eV, it missed the refractive index measured below the gap by 3% on average."}, "notes": ["In a magnet one shift for all transitions is crude, and those within an ion's own shell, which colour many such crystals, are missing. Local fields, which are strong in a molecule or a molecular ion, would lower the index most along its bonds, and can halve the birefringence, though they hardly changed a carbonate's.", "The onsets share the error of HSE06's gap. In our tests on nine magnetic oxides of copper, HSE06's gap was always wider than the measured one, by 1.4 eV on average.", "Coordinates of k are in the reciprocal axes of the conventional cell.", "The remaining notes are on the crystal's structure and ground state.", "Without a U, the gap in r²SCAN+rVV10 of a compound with moments on an open d shell can be several times too narrow.", "r²SCAN+rVV10 can choose the wrong magnetic order, or give one to a crystal that really has none."], "caution": "The crystal's structure or ground state is in some doubt; see the notes after the results.", "values": {"refractive_index_at_long_wavelengths": 1.59, "electronic_permittivity": 2.53, "refractive_index_at_589_nm": 1.6, "refractive_index_at_589_nm_by_polarisation": {"at 28° from a": 1.47, "at 16° from c": 1.66, "along b": 1.68}, "birefringence_at_long_wavelengths": 0.2, "birefringence_at_589_nm": 0.212, "abbe_number": 55, "onset_of_direct_absorption_at_1_per_μm_eV": 5.9, "onset_above_band_gap_eV": 1.64, "onset_of_direct_absorption_at_10_per_μm_eV": 6.25, "direct_absorption_at_589_nm_per_μm": 0, "efficiency_of_an_ideal_solar_cell_0.5_μm_thick_by_direct_absorption_percent": 0.0}, "structure": {"cell": {"a": 3.735, "b": 13.053, "c": 13.976, "beta": 102.59}, "sites": [["K", "4e", 0.2706, 0.0887, 0.3611], ["Cu", "2a", 0, 0, 0], ["C", "4e", 0.1276, 0.725, 0.4972], ["C", "4e", 0.2645, 0.6283, 0.3531], ["O", "4e", 0.116, 0.6837, 0.0277], ["O", "4e", 0.2325, 0.0629, 0.6197], ["O", "4e", 0.3638, 0.6447, 0.2732], ["O", "4e", 0.372, 0.1825, 0.7852], ["N", "4e", 0.0411, 0.6429, 0.5427], ["N", "4e", 0.1788, 0.5383, 0.3838], ["N", "4e", 0.2436, 0.7144, 0.4103], ["H", "4e", 0.0935, 0.1065, 0.567], ["H", "4e", 0.0826, 0.1656, 0.9026], ["H", "4e", 0.211, 0.0163, 0.8347], ["H", "4e", 0.2752, 0.1048, 0.6794], ["H", "4e", 0.3196, 0.7192, 0.8833], ["H", "4e", 0.4338, 0.6584, 0.6609], ["H", "4e", 0.5219, 0.7445, 0.7397]], "relaxed_in": "r²SCAN+rVV10", "starting_structure": "a measured one from the Crystallography Open Database"}, "ground_state": {"method": "r²SCAN+rVV10", "program": "dft", "energy_above_hull_meV_per_atom": 50, "magnetic_order": "ferromagnetic", "kind_of_order_is_decided_in_this_method": false}, "notes_on_the_results": {"notes": ["Every transition is moved up by 2.21 eV, which makes the least direct gap 4.98 eV, as in HSE06. The band gap in HSE06 is 4.26 eV, and without a phonon or the flip of a spin nothing is absorbed between the two.", "The transition across r²SCAN+rVV10's least direct gap, at the zone-boundary point k = (0.5, 0, 0), is forbidden or nearly so: its Kane energy 2|p|²/m is under 0.01 eV. The first transition at that point whose mean Kane energy is 1 eV or more lies 1.33 eV higher.", "Direct absorption that is under 1 per μm, but can still matter in a thick piece, begins at the least direct gap of 4.98 eV.", "Some polarisation reaches 1 per μm at 5.88 eV, and at 7.18 eV all of them do, a spread of 1.30 eV. The first polarisation lies along b and the last at 31° from a, 90° apart. In between, the strongest absorption falls back to 1.8 per μm, at 6.49 eV.", "Up to 12 eV, the mean ε₂, smoothed by 0.1 eV, has peaks of 1.0 at 6.3 eV, 0.71 at 6.6 eV, 2.8 at 8.0 eV and 3.5 at 8.7 eV.", "The remaining notes are on the crystal's structure and ground state.", "Its volume ends 6% smaller than in the measured structure from which it began.", "The magnetic order is undecided, since the lowest states are too close to rank with confidence."]}, "run_times": {"this_property": ["HSE06 single point with band energies (70 atoms, 12 k-points, bands at 6 k-points, spin-polarised): 74 s on 32 vCPUs (AMD EPYC).", "r²SCAN+rVV10 single point with independent-particle optics (70 atoms, 56 k-points, 28-point k-mesh for the optics, 310 bands, k·p interpolation between the k-points, spin-polarised): 1.9 min on 16 vCPUs (AMD EPYC).", "r²SCAN+rVV10 single point with independent-particle optics (70 atoms, 56 k-points, 1 k-point for the optics, 97 empty bands, spin-polarised): 1.9 min on 16 vCPUs (AMD EPYC).", "Together these used 1.7 vCPU-hours."]}}